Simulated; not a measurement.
{"formula": "W4Mo3", "space_group": "I4/mmm", "property": "electric field gradients and quadrupole couplings", "method": {"name": "r²SCAN", "program": "dft", "known_error": "In our tests on 74 crystals, 83 quadrupole couplings of various elements lay typically 10% from the measured ones, and within 25% four times in five, though small ones can be far off."}, "notes": ["The gradients are for atoms at rest. Vzz is the tensor's principal value of largest size. A coupling is the size of eQVzz/h, for the isotope's tabulated quadrupole moment Q (Stone, IAEA, INDC(NDS)-0833, 2021). A site's number counts its element's sites in the structure's order.", "Spin–orbit coupling is left out, which can move the gradients at and beside W. In our tests it moved some heavy elements' by next to nothing, and Bi's in Bi₂Se₃ by over half.", "We haven't compared a gradient at W1 and W2 with measurement, so the known error doesn't cover it."], "caution": "Some of these results are doubtful; see the notes after them.", "structure": {"cell": {"a": 3.161, "c": 22.149}, "sites": [["W", "4e", 0, 0, 0.1431], ["W", "4e", 0, 0, 0.4286], ["Mo", "2a", 0, 0, 0], ["Mo", "4e", 0, 0, 0.2856]], "relaxed_in": "r²SCAN", "starting_structure": "a calculated one from the Alexandria database"}, "values": {"sites": {"W1": {"Vzz_1e21_V_per_m2": -2.27, "asymmetry": 0.0}, "W2": {"Vzz_1e21_V_per_m2": -0.48, "asymmetry": 0.0}, "Mo1": {"Vzz_1e21_V_per_m2": 1.14, "asymmetry": 0.0, "Vzz_axis": "along c", "isotope": "95Mo", "quadrupole_coupling_size_MHz": 0.604, "highest_NQR_line_MHz": 0.181}, "Mo2": {"Vzz_1e21_V_per_m2": 0.7, "asymmetry": 0.0, "Vzz_axis": "along c", "isotope": "95Mo", "quadrupole_coupling_size_MHz": 0.371, "highest_NQR_line_MHz": 0.111}}}, "ground_state": {"method": "r²SCAN", "program": "dft", "energy_above_hull_meV_per_atom": 6, "magnetic_order": "none"}, "notes_on_the_results": {"notes": ["By Löwdin's projections, Mo1's d orbitals hold 5.31 electrons, and dxy + dx²−y² − (dxz + dyz)/2 − dz² is +0.03, with z along the axis of Vzz; Mo2's d orbitals hold 5.27 electrons, and dxy + dx²−y² − (dxz + dyz)/2 − dz² is +0.02, with z along the axis of Vzz. These counts move charge from anions to cations, so they compare only between sites with like neighbours, and to about 0.03 electron. A positive imbalance makes Vzz more positive, but uneven p orbitals, which aren't counted, often outweigh it.", "At W1 and W2, a coarser mesh of k-points may change the gradient by up to a quarter, or by 0.04 × 10²¹ V/m² where it is small."]}, "run_times": {"this_property": ["r²SCAN single point with electric field gradients (7 atoms, 3,888 k-points): 10 s on 16 vCPUs (AMD EPYC).", "r²SCAN single point with electric field gradients (7 atoms, 1,600 k-points): 16 s on 4 vCPUs (AMD EPYC).", "r²SCAN single point (7 atoms, 1,024 k-points): 20 s on 4 vCPUs (AMD EPYC).", "Together these used 5.1 vCPU-minutes."]}}